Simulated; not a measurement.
{"formula": "HfRhIrIn", "space_group": "F-43m", "property": "orbital make-up of the electronic states", "method": {"name": "r²SCAN, with Löwdin's projections of the states", "program": "our DFT code", "known_error": "In our tests on 61 crystals, our DFT code and VASP agreed within 0.05 eV on a centre and 1 point on a share nine times in ten, but another choice of orbitals often changes a share by 10 to 60% of itself, and typically moves a centre by 0.1 eV, or by 0.3 for an early metal's d and 0.7 for a metal's p."}, "notes": ["Our DFT code projects the states on free atoms' orbitals, made orthogonal by Löwdin's method, and our own script averages over energy, so counts and shares are approximate.", "A shell's centre is the mean energy of the middle 80% of its filled states, over all its element's atoms, and its marks are the means around their 10% and 90% points. Its count includes its share of the bonds, so a formally empty shell has one too.", "Energies are from the Fermi level, and states are counted down to −12 eV, or −17 for Hf 5d, In 5s and In 5p. A shell may have gaps between its marks, so its centre is a mean and needn't be a level. Weight in a distant band can pull a mark far out, and the centre too.", "Densities of states are of both spins, and are converged to about 5%, except beside narrow peaks and in dips. Those at the Fermi level are averaged over about 0.1 eV, so beside a steep edge they take in its tail.", "The rest of the states lies in shells that aren't named, such as most elements' outer s, or in no orbital, as between the atoms. Most metals' empty p shells aren't projected on, so their neighbours' counts and shares take in part of that weight.", "These states are calculated without spin–orbit coupling, which would split Hf 5d, In 5p and Ir 5d."], "caution": "The crystal's structure or ground state is in some doubt; see the notes after the results.", "structure": {"cell": {"a": 6.46}, "sites": [["Hf", "4a", 0, 0, 0], ["Rh", "4c", 0.25, 0.25, 0.25], ["Ir", "4d", 0.75, 0.75, 0.75], ["In", "4b", 0.5, 0.5, 0.5]], "relaxed_in": "r²SCAN", "starting_structure": "a calculated one from the Alexandria database"}, "values": {"filled_shells": {"Hf 5d": {"electrons_per_atom": 2.9, "centre_eV": -3.55, "lower_mark_eV": -6.4, "upper_mark_eV": -1.2}, "Rh 4d": {"electrons_per_atom": 8.4, "centre_eV": -3.0, "lower_mark_eV": -4.8, "upper_mark_eV": -1.5}, "Ir 5d": {"electrons_per_atom": 8.0, "centre_eV": -3.29, "lower_mark_eV": -5.0, "upper_mark_eV": -1.7}, "In 5s": {"electrons_per_atom": 1.1, "centre_eV": -7.28, "lower_mark_eV": -9.0, "upper_mark_eV": -2.6}, "In 5p": {"electrons_per_atom": 2.3, "centre_eV": -4.15, "lower_mark_eV": -6.5, "upper_mark_eV": -1.3}}, "states_at_the_fermi_level_per_eV_per_atom": 0.71, "mean_states_per_eV_per_atom_in_ranges_from_the_fermi_level": {"−1.5 to 0 eV": 0.3, "−0.3 to 0 eV": 0.58, "0 to 0.3 eV": 0.67, "0 to 1.5 eV": 0.55}, "shares_at_the_fermi_level_percent": {"Rh 4d": 40, "Ir 5d": 25, "Hf 5d": 15, "In 5p": 10, "In 5s": 1, "the rest": 9}, "states_at_the_fermi_level_per_eV_per_atom_of_its_element": {"Hf 5d": 0.42, "Rh 4d": 1.14, "Ir 5d": 0.7, "In 5s": 0.037, "In 5p": 0.3}}, "ground_state": {"method": "r²SCAN", "program": "our DFT code", "energy_above_hull_meV_per_atom": 38, "magnetic_order": "ferromagnetic", "kind_of_order_is_decided_in_this_method": false}, "notes_on_the_results": {"notes": ["Within 1.5 eV of the Fermi level the density of states, per eV and atom and averaged over about 0.1 eV, is highest (0.74) at +0.05 eV. It stays above half of that from −0.38 to +1.43 eV. Within 1.5 eV of the Fermi level it is lowest (0.069) at −0.75 eV.", "The remaining notes are on the crystal's structure and ground state.", "The crystal lies 38 meV per atom above another structure of this formula, one from OQMD in space group I-4m2.", "The magnetic order is undecided, since the lowest states are too close to rank with confidence. DFT often gives a metal weak moments that the real one lacks, so this one's may not be real."]}, "run_times": {"this_property": ["Our DFT code, r²SCAN single point with density of states, 3 runs (4 atoms, 18×18×18 k-mesh for the density of states, spin-polarised): from 59 s (14×14×14 k-mesh) to 2.3 min (10×10×10 k-mesh) on 4 vCPUs, summing to 5.4 min."]}}